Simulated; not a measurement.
{"formula": "LiMn4O8", "space_group": "P2_12_12_1", "property": "band gap", "method": {"name": "HSE06, without phonons or spin–orbit coupling", "program": "dft", "known_error": "In our tests on 44 magnetic insulators of 3d metals, HSE06 missed the measured gap, mostly an edge of absorption, by 0.7 eV on average, and was usually too wide."}, "notes": ["HSE06's band edges were sought on its k-mesh, at points where the ground state's bands lie at or near their edges, and where its own levels pointed to a narrower gap. So a place that symmetry doesn't fix is usually taken from those bands, and is only rough.", "Excitations within a partly filled d shell can absorb light far below this gap.", "Coordinates of k are in the reciprocal axes of the conventional cell.", "The remaining notes are on the crystal's structure and ground state.", "r²SCAN+U can choose the wrong magnetic order, or give one to a crystal that really has none.", "With a U, an order of the d orbitals can distort a crystal far more than it really does."], "structure": {"cell": {"a": 8.079, "b": 8.092, "c": 8.36}, "sites": [["Li", "4a", 0.0052, 0.0047, 0.4991], ["Mn", "4a", 0.1205, 0.8719, 0.8741], ["Mn", "4a", 0.1216, 0.1263, 0.1249], ["Mn", "4a", 0.1251, 0.3825, 0.3658], ["Mn", "4a", 0.127, 0.6243, 0.614], ["O", "4a", 0.1043, 0.8994, 0.1342], ["O", "4a", 0.1051, 0.111, 0.8994], ["O", "4a", 0.1155, 0.616, 0.3865], ["O", "4a", 0.1162, 0.3894, 0.5931], ["O", "4a", 0.1346, 0.631, 0.8466], ["O", "4a", 0.1359, 0.1473, 0.3553], ["O", "4a", 0.1371, 0.3676, 0.1348], ["O", "4a", 0.1456, 0.8572, 0.6197]], "relaxed_in": "r²SCAN+U (U = 1.7 eV on Mn)", "starting_structure": "a measured one from the Crystallography Open Database"}, "values": {"band_gap_eV": 2.58, "gap_type": "indirect", "valence_top_at": "near k = (0.33, 0, 0.42)", "conduction_bottom_at": "zone-boundary point k = (0.5, 0.5, 0.5)", "least_direct_gap_eV": 2.64, "least_direct_gap_at": "near k = (0.33, 0.25, 0.33)", "sizes_of_the_largest_moments_within_atomic_spheres_μB": {"Mn": 3.36}}, "ground_state": {"method": "r²SCAN+U", "program": "dft", "energy_above_hull_meV_per_atom": 34, "band_gap_eV": 1.25, "magnetic_order": "antiferromagnetic"}, "notes_on_the_results": {"notes": ["The remaining notes are on the crystal's structure and ground state.", "The crystal's relaxation began in space group P2_13 with 52 atoms in the primitive cell, and didn't keep that symmetry."]}, "run_times": {"this_property": ["HSE06 single point with band energies (52 atoms, 3×3×3 k-mesh, bands at 10 k-points, spin-polarised): 4.2 min on 32 vCPUs (AMD EPYC)."]}}